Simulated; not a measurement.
{"formula": "Li2Pt3B", "space_group": "P4_332", "property": "sound speeds, the Debye temperature, and rough estimates of the thermal conductivity", "method": {"name": "Christoffel's equation for sound, starting from the crystal as relaxed in LDA", "program": "dft", "in_general": "The elastic constants, from strained cells in the ground state's own method, give the speeds and the Debye temperature. Cahill's model gives the conductivity of a glass, and Slack's formula a rough one for the crystal, with no scattering calculated and the anharmonicity guessed from Poisson's ratio. In our test on 51 measured crystals, with r²SCAN's elastic constants, Slack's was typically off by a factor of 2.6, either way. The ground state's own program gives the stresses. Our own scripts fit the elastic constants to them, and apply the published formulas."}, "caution": "Some of these results are doubtful; see the notes after them.", "values": {"longitudinal_sound_speed_of_a_polycrystal_in_km/s": null, "shear_sound_speed_of_a_polycrystal_in_km/s": null, "Debye_mean_of_the_sound_speeds_in_km/s": null, "highest_sound_speed_in_any_direction_in_km/s": null, "lowest_sound_speed_in_any_direction_in_km/s": null, "acoustic_impedance_of_a_polycrystal_in_MRayl": null, "Debye_temperature_from_the_elastic_constants_in_K": null, "least_lattice_thermal_conductivity_at_300_K_by_Cahill's_model_in_W/(m_K)": null, "lattice_thermal_conductivity_at_300_K_by_Slack's_formula_in_W/(m_K)": null}, "structure": {"cell": {"a": 6.702}, "sites": [["Li", "8c", 0.4457, 0.4457, 0.4457], ["Pt", "12d", 0.125, 0.6895, 0.5605], ["B", "4a", 0.125, 0.125, 0.125]], "relaxed_in": "LDA", "starting_structure": "a measured one from the Crystallography Open Database"}, "notes_on_the_results": {"notes": ["Sound, from the elastic constants by the DFT code's LDA: there are no speeds to give.", "Stiffness: a strain of about 2% moves atoms by up to 0.19 Å, which gains up to 10 meV per atom, so the crystal is unstable or nearly so, and there are no reliable elastic constants.", "A linear fit to the stresses all the same gives, in GPa, C₁₁ = 225, C₁₂ = 157, C₄₄ = 62.2 (atoms relaxed under strains of about 2%). Hill's mean of those gives a bulk modulus of 180 GPa and a shear modulus of 48.9 GPa. These numbers may be far off, and don't count as results."]}, "run_times": {"this_calculation": ["LDA relaxation in a fixed cell for the elastic constants, 2 runs (24 atoms, 10×10×10 k-mesh): 6.7 min (12 steps) and 7.1 min (13 steps) on 16 vCPUs (AMD EPYC).", "LDA single point for the elastic constants (24 atoms, 10×10×10 k-mesh): 10 s on 16 vCPUs (AMD EPYC).", "Together these used 3.7 vCPU-hours."]}}